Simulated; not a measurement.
{"formula": "Sc2WMoC3", "space_group": "Cm", "property": "electric field gradients and quadrupole couplings", "method": {"name": "r²SCAN", "program": "dft", "known_error": "In our tests on 74 crystals, 83 quadrupole couplings of various elements lay typically 10% from the measured ones, and within 25% four times in five, though small ones can be far off."}, "notes": ["The gradients are for atoms at rest. Vzz is the tensor's principal value of largest size. A coupling is the size of eQVzz/h, for the isotope's tabulated quadrupole moment Q (Stone, IAEA, INDC(NDS)-0833, 2021). A site's number counts its element's sites in the structure's order.", "Spin–orbit coupling is left out, which can move the gradients at and beside W. In our tests it moved some heavy elements' by next to nothing, and Bi's in Bi₂Se₃ by over half.", "We haven't compared a gradient at W with measurement, so the known error doesn't cover it."], "structure": {"cell": {"a": 10.96, "b": 3.192, "c": 5.464, "beta": 108.07}, "sites": [["Sc", "2a", 0, 0, 0], ["Sc", "2a", 0.2322, 0, 0.6871], ["W", "2a", 0.4665, 0, 0.5065], ["Mo", "2a", 0.7648, 0, 0.1743], ["C", "2a", 0.3705, 0, 0.0991], ["C", "2a", 0.6159, 0, 0.8395], ["C", "2a", 0.8639, 0, 0.5858]], "relaxed_in": "r²SCAN", "starting_structure": "a calculated one from the Open Quantum Materials Database"}, "values": {"sites": {"Sc1": {"Vzz_1e21_V_per_m2": 1.72, "asymmetry": 0.08, "Vzz_axis": "towards a neighbouring C", "isotope": "45Sc", "quadrupole_coupling_size_MHz": 9.17, "highest_NQR_line_MHz": 1.96}, "Sc2": {"Vzz_1e21_V_per_m2": 1.65, "asymmetry": 0.03, "Vzz_axis": "at 14° to its shortest bond (to C)", "isotope": "45Sc", "quadrupole_coupling_size_MHz": 8.8, "highest_NQR_line_MHz": 1.88}, "W": {"Vzz_1e21_V_per_m2": -42.3, "asymmetry": 0.44}, "Mo": {"Vzz_1e21_V_per_m2": -16.3, "asymmetry": 0.53, "isotope": "95Mo", "quadrupole_coupling_size_MHz": 8.67, "highest_NQR_line_MHz": 2.48}, "C1": {"Vzz_1e21_V_per_m2": -0.65, "asymmetry": 0.51}, "C2": {"Vzz_1e21_V_per_m2": -2.68, "asymmetry": 0.17}, "C3": {"Vzz_1e21_V_per_m2": -0.41, "asymmetry": 0.08}}}, "ground_state": {"method": "r²SCAN", "program": "dft", "energy_above_hull_meV_per_atom": 0, "magnetic_order": "none"}, "notes_on_the_results": {"notes": ["At W, Mo, C1, C2 and C3, a coarser mesh of k-points may change the gradient by up to a quarter, or by 0.04 × 10²¹ V/m² where it is small."]}, "run_times": {"this_property": ["r²SCAN single point with electric field gradients, 2 runs (7 atoms): 22 s (2,160 k-points) and 41 s (4,500 k-points) on 16 vCPUs (AMD EPYC)."]}}